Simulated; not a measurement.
{"material": "I4/mcm Co₂B(101) on P6₃/mmc Zr(10-10)", "family": "joints between two conductors", "design": {"substrate": "Zr", "film": "Co2B", "fit": 1}, "method": "One abrupt interface between two stoichiometric slabs in vacuum, at 0 K, with the film strained to the substrate. Indices are on the axes of each space group's standard setting. Each crystal was relaxed beforehand in r²SCAN+rVV10 in VASP. The learned potential PET-MAD ranked its faces and endings, and with D3 chose the arrangement, and but for magnetic metals and some other magnets set the film's thinning and inner displacements and each slab's far face, which DFT holds as they are. r²SCAN+rVV10 in our DFT code (PAW, 480 eV, dipole correction) relaxed up to 6 Å on each side of the interface, and the same atoms of each slab alone, for up to three pairs of endings. The values are those of the pair with the highest work of separation less the cost of its two cuts, which is the potential's less what the bare slabs gain in DFT.", "check_against_measurements": {"summary": "The works were compared with published values for 30 pairs. The 6 pairs of solid elements, whose values rest on estimated surface energies, were 0.27 J/m² off (root mean square), but the 24 of a metal on a carbide, nitride or boride, mostly measured as liquid drops and then raised by 28% (the median by which the solid metals' calculated surface energies exceed their liquids' measured surface tensions), were 1.3 J/m² too high on average, and their differences hardly beat predicting none (1.15 against 1.26 J/m²). The work functions of 41 faces, nearly all of elements, were 0.31 eV off, and 0.11 eV too low on average. Works between other compounds, and the distance, are unchecked. About a fifth of the library was added after this comparison: most of its magnets, ordered alloys and semimetals, every crystal of over 24 atoms, and those with Pr, Nd or a noble gas.", "properties": {"work of separation": {"bar": "missed, with an error in a change of 1.18 J/m², against a bar of 0.45 and 1.44 for predicting no change", "least_change_taken_as_resolved": "1.45 J/m²"}, "contact potential": {"bar": "missed, with an error in a change of 0.41 eV, against a bar of 0.30 and 0.82 for predicting no change", "least_change_taken_as_resolved": "0.45 eV"}}}, "warnings": ["Nothing tests how far the two crystals would react in time, or whether this interface could be grown. Other faces, endings or oxygen contents can give very different values."], "substrate": {"formula": "Zr", "space_group": "P6_3/mmc", "lattice_lengths_A": [3.236, 3.236, 5.14], "face": "(10-10)", "cells_in_the_ending": 1, "outer_planes_before_relaxing": "Zr, Zr at 0.9 Å, Zr at 2.8 Å", "bare_work_function_eV": 3.85}, "film": {"formula": "Co2B", "space_group": "I4/mcm", "lattice_lengths_A": [4.914, 4.914, 4.244], "face": "(101)", "cells_in_the_ending": 1, "outer_planes_before_relaxing": "CoB, Co at 0.5 Å, CoB at 1.7 Å, Co at 2.1 Å", "on_the_relaxed_bare_face": "each element's outermost atom lies at a depth of 0.0 Å for Co and 0.3 Å for B", "note": "The lattice lengths are the unstrained crystal's, and the bare levels the strained film's.", "bare_work_function_eV": 4.44}, "fit": "2 cells of Co₂B(101) on 2 of Zr(10-10), with [010] along [0001], in 33.3 Å² and 62 atoms; the film is strained by +4.6% and −0.3% in the plane and −2.4% along its normal", "values": {"work_of_separation_J_per_m2": 4.84, "shortest_distance_across_A": 2.35, "contact_potential_eV": 0.59}, "standard_errors": {}, "definitions": {"work_of_separation_J_per_m2": "The energy to part the interface into two relaxed slabs, with the film still strained.", "shortest_distance_across_A": "The shortest distance between an atom of the substrate and one of the film.", "contact_potential_eV": "The film's work function less the substrate's, on the bare faces that join."}, "search": ["the learned potential PET-MAD, with D3's dispersion, relaxed 32 placings, and has a work of separation of 4.75 J/m² for this one", "Zr ends, before relaxing and in one cell of its face, in Zr, Zr at 0.9 Å, Zr at 2.8 Å", "Co₂B ends, before relaxing and in one cell of its face, in CoB, Co at 0.5 Å, CoB at 1.7 Å, Co at 2.1 Å", "the potential has no spin, and was given Ni in place of Co", "in the search, ferromagnetic Co₂B kept its bulk's structure throughout"], "other_endings": [], "bonding": "shortest distance across 2.35 Å (B–Zr, the film's atom first); contacts within 1.17 times their covalent radii and 0.7 Å of both atoms' shortest: B–Zr 9.0 per nm² at 2.35–2.63 Å, Co–Zr 36.1 per nm² at 2.46–3.04 Å", "structure": {"cell_A": [[0.0, 5.14, 0.0], [-6.473, 0.0, 0.0], [0.0, 0.0, 38.4]], "symbols": "Zr Zr Zr Zr Zr Zr Zr Zr Zr Zr Zr Zr Zr Zr Zr Zr Zr Zr Zr Zr Co B Co Co B Co Co B Co Co B Co Co B Co Co B Co Co B Co Co B Co Co B Co Co B Co Co B Co Co B Co Co B Co Co B Co", "substrate_atoms": 20, "positions_from_the_learned_potential_A": [[-0.02, 3.86, 7.54], [-1.63, 1.29, 8.42], [-1.63, 3.86, 10.22], [-3.24, 1.29, 11.13], [-0.0, 3.86, 12.99], [-1.62, 1.28, 13.92], [-1.54, 3.89, 15.92], [-3.34, 1.28, 16.66], [-6.15, 3.87, 18.73], [-1.58, 1.16, 18.96], [-3.25, 3.86, 7.54], [-4.87, 1.29, 8.42], [-4.86, 3.86, 10.22], [-0.01, 1.29, 11.13], [-3.24, 3.86, 12.99], [-4.85, 1.28, 13.92], [-4.76, 3.86, 15.82], [-6.39, 1.35, 16.61], [-2.99, 3.73, 18.78], [-4.82, 1.39, 19.52], [-1.58, 4.98, 30.86], [-0.26, 3.28, 30.61], [-2.18, 2.41, 30.35], [-0.19, 1.57, 29.3], [-5.35, 3.28, 29.04], [-0.8, 4.14, 28.78], [-2.05, 2.41, 27.73], [-3.97, 3.28, 27.47], [-5.89, 2.41, 27.22], [-0.66, 4.14, 26.16], [-2.59, 3.28, 25.9], [-1.27, 1.57, 25.65], [-5.76, 2.41, 24.59], [-1.2, 3.28, 24.34], [-3.12, 2.41, 24.08], [-1.14, 1.57, 23.02], [-6.29, 3.28, 22.77], [-1.74, 4.14, 22.51], [-2.99, 2.41, 21.46], [-4.91, 3.28, 21.2], [-0.36, 2.41, 20.94], [-4.81, 2.41, 30.86], [-3.5, 0.71, 30.61], [-5.42, 4.98, 30.35], [-3.43, 4.14, 29.3], [-2.11, 0.71, 29.04], [-4.03, 1.57, 28.78], [-5.28, 4.98, 27.73], [-0.73, 0.71, 27.47], [-2.65, 4.98, 27.22], [-3.9, 1.57, 26.16], [-5.82, 0.71, 25.9], [-4.51, 4.14, 25.65], [-2.52, 4.98, 24.59], [-4.44, 0.71, 24.34], [-6.36, 4.98, 24.08], [-4.37, 4.14, 23.02], [-3.06, 0.71, 22.77], [-4.98, 1.57, 22.51], [-6.23, 4.98, 21.46], [-1.67, 0.71, 21.2], [-3.59, 4.98, 20.94]], "relaxed_positions_A": [[-0.02, 3.86, 7.54], [-1.63, 1.29, 8.42], [-1.63, 3.86, 10.22], [-3.24, 1.29, 11.13], [0.0, 3.86, 12.99], [-1.62, 1.28, 13.92], [-1.57, 3.87, 15.91], [-3.32, 1.33, 16.66], [-6.08, 3.86, 18.75], [-1.57, 1.04, 19.1], [-3.25, 3.86, 7.54], [-4.87, 1.29, 8.42], [-4.86, 3.86, 10.22], [-0.01, 1.29, 11.13], [-3.24, 3.86, 12.99], [-4.85, 1.28, 13.92], [-4.81, 3.85, 15.82], [-6.42, 1.26, 16.62], [-2.84, 3.67, 18.91], [-4.81, 1.39, 19.5], [-1.57, 4.99, 30.87], [-0.25, 3.28, 30.61], [-2.17, 2.42, 30.36], [-0.18, 1.58, 29.3], [-5.34, 3.28, 29.04], [-0.79, 4.15, 28.79], [-2.04, 2.42, 27.73], [-3.96, 3.28, 27.48], [-5.88, 2.42, 27.22], [-0.66, 4.15, 26.16], [-2.58, 3.28, 25.91], [-1.26, 1.58, 25.65], [-5.73, 2.42, 24.59], [-1.21, 3.29, 24.34], [-3.15, 2.42, 24.06], [-1.12, 1.6, 23.09], [-6.28, 3.33, 22.72], [-1.76, 4.1, 22.49], [-2.99, 2.4, 21.41], [-4.98, 3.37, 21.09], [-0.46, 2.46, 20.95], [-4.8, 2.42, 30.87], [-3.49, 0.71, 30.61], [-5.41, 4.99, 30.36], [-3.42, 4.15, 29.3], [-2.1, 0.71, 29.04], [-4.03, 1.58, 28.79], [-5.27, 4.99, 27.73], [-0.72, 0.71, 27.48], [-2.64, 4.99, 27.22], [-3.89, 1.58, 26.16], [-5.81, 0.71, 25.91], [-4.5, 4.15, 25.65], [-2.51, 4.99, 24.61], [-4.43, 0.7, 24.29], [-6.36, 5.0, 24.06], [-4.39, 4.12, 23.02], [-3.08, 0.7, 22.77], [-5.02, 1.6, 22.44], [-6.3, 5.05, 21.37], [-1.78, 0.7, 21.42], [-3.61, 4.96, 20.97]], "largest_force_eV_per_A": 0.051}, "run_times": ["structure search with the learned potential PET-MAD and D3 (62 atoms): 118 s on 16 vCPUs (AMD EPYC).", "r²SCAN+rVV10 relaxation of a slab in our DFT code, 3 runs (20 to 62 atoms): 63 to 1,363 s each on 16 vCPUs (AMD EPYC, Intel Xeon).", "r²SCAN+rVV10 single point of a slab in our DFT code, 3 runs (20 to 62 atoms): 45 to 906 s each on 16 vCPUs (Intel Xeon)."]}